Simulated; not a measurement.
{"material": "amorphous SiO₂/largely crystalline HfO₂ with an oxide layer of 50% B and 50% Pa, at 3.6×10¹⁴ cations/cm²", "family": "thinner and thicker dipole layers between amorphous silica and largely crystalline hafnia", "design": {"dopant": "Pa", "codopant": "B", "share": 50, "cations": 4}, "added_cations_1e14_per_cm2": {"B": 1.81, "Pa": 1.81}, "method": "Learned potentials made this structure. NEP89 quenched the two films, and PET-MAD relaxed them, and then, with every mass set to 25 u, melted the middle of the stack at 5000 K, held it at 3200 K for 4.5 ps, cooled it to 1400 K in 9 ps and then to 100 K, and relaxed it. r²SCAN at 500 eV (PAW, Γ point, dipole correction) then relaxed it for up to 12 steps, towards 0.12 eV/Å. Atoms tagged 0 stayed where the potentials put them, and those tagged 2 moved as one body. The undoped stacks' and crystalline oxides' values were calculated beforehand in the DFT code, with the same PAW files. A threshold shift is the vacuum step of a blank, which is the same stack with a layer of HfO₂, less this stack's. The blank's layer has as many cations as this one. What HSE06 adds to the blank is taken from a blank with eight. No cell was tested for whether bonds still join the silica to the hafnia.", "check_against_measurements": "At this dose the method failed its check. With La, Al and Y, mean shifts from the blank were 0.165 V off, where predicting no shift gives 0.166, though the three came out in the measured order. From the stack with no layer, which wasn't the check's zero, they were 0.05 V off. The measured values were interpolated or scaled from other doses, and the other elements and quantities are unchecked at this one. No measured shift was compared for B. No measured shift was compared for Pa.", "limits": "There is no silicon channel, gate metal or fixed charge, and the layer was put at the interface by hand. The potentials have no explicit long-range electrostatics. PET-MAD's energies favour large dipoles more than r²SCAN's do, so it probably exaggerates differences between layers. The slab's free faces can set its gap. The melt's height is fixed by an assumed volume for each oxide, which the added thickness mostly repeats.", "note": "This is one small glass. Its step scatters from glass to glass by 0.6 to 1.2 V, depending on the layer, so only the mean of many is a prediction. A state's shares are as the DFT code divides it among the atoms, and another division would give other shares.", "zero_of_the_shifts": "The blank only adds HfO₂ to HfO₂, which should shift nothing, yet its vacuum step lies 0.21 ± 0.05 V from that of the stack with no layer, for an unknown cause. So the zero of these shifts is unsure by about that much, and those from the blank were mostly more negative than the measured ones.", "threshold_shift_of_all_cells_V": {"mean": -0.231, "standard_error": 0.065, "cells": 126, "mean_from_the_stack_with_no_layer": -0.014}, "r2SCAN": {"vacuum_step_hafnia_less_silica_eV": -1.213, "slab_gap_eV": 2.709, "highest_filled_state_shares": {"O": 0.95, "Si": 0.01, "Hf": 0.03, "Pa": 0.01, "B": 0.01}, "lowest_empty_state_shares": {"O": 0.11, "Si": 0.0, "Hf": 0.01, "Pa": 0.88, "B": 0.0}, "threshold_shift_V": -0.175, "largest_force_left_eV_per_angstrom": 0.106, "dopants": {"B": {"effective_coordination_number": 2.96, "oxygen_bond_angstrom": 1.371, "share_of_its_oxygens_on_Si": 0.17, "share_of_its_oxygens_on_Hf": 0.67}, "Pa": {"effective_coordination_number": 4.93, "oxygen_bond_angstrom": 2.188, "share_of_its_oxygens_on_Si": 0.2, "share_of_its_oxygens_on_Hf": 0.7}}, "Si_O_Si_bridges": 44, "oxygens_on_one_Si": 8, "O_O_bonds": 0}, "structure_from_the_learned_potentials": {"cell_angstrom": [10.5, 10.5, 28.0], "elements": "O O Si O Si O O O O O Si Si O O O O O O O Si O O Si O O O O O Si O O O O Si O Si O Si O O Si O O O Si O O O Si O Si Si Si Si Si O O O O O O O O O Si Si Si Si O Si O Si O O O Hf O O O O O O O Hf Hf O O O O O Hf Hf O O O O O O Hf Hf O O Hf O Hf O O Hf Hf O Hf Hf O O Hf O Hf O O Hf O O O O O O Hf O Hf O O Hf O O O Hf O Hf Hf O O Hf Hf O O O O O O O O Pa B B Pa O", "tags": "111011001000011111000100110010101011101010011011010000000011000001111111212212121112222111212211112111111221122112221222212122221122111211222112111111111111", "positions_angstrom": [[1.79, 3.601, 12.054], [10.208, 4.716, 9.581], [2.256, 0.42, 9.494], [2.556, 7.418, 8.769], [2.213, 2.1, 11.71], [7.404, 2.899, 18.757], [2.048, 0.667, 7.942], [3.734, 3.728, 6.009], [1.492, 9.565, 9.924], [0.396, 8.59, 7.725], [4.088, 7.032, 8.419], [5.14, 9.681, 6.89], [4.251, 5.845, 7.332], [3.847, 2.078, 11.743], [5.383, 10.48, 12.017], [3.257, 3.889, 14.492], [0.079, 7.392, 9.866], [0.722, 5.846, 11.74], [7.866, 5.01, 7.62], [4.957, 4.532, 6.693], [5.914, 10.472, 8.092], [8.097, 0.1, 9.48], [1.022, 4.642, 8.582], [4.654, 8.32, 7.629], [5.973, 1.714, 10.134], [6.416, 8.827, 10.238], [7.579, 8.41, 7.92], [7.849, 2.363, 8.359], [2.556, 2.651, 15.257], [9.134, 9.117, 5.848], [1.527, 0.997, 12.628], [1.551, 3.405, 7.671], [7.159, 4.24, 10.009], [1.189, 8.236, 9.073], [7.239, 8.845, 12.831], [10.1, 6.042, 10.578], [4.892, 7.875, 12.07], [7.139, 3.821, 8.439], [3.435, 5.688, 11.871], [9.204, 5.132, 5.477], [2.055, 5.017, 11.346], [6.347, 9.361, 5.814], [3.873, 10.435, 6.217], [2.202, 4.896, 9.702], [6.021, 9.014, 11.812], [7.524, 7.031, 5.733], [6.055, 5.556, 11.965], [1.702, 1.75, 10.207], [2.306, 0.413, 6.359], [3.81, 0.227, 9.901], [7.704, 5.474, 6.071], [7.001, 9.549, 8.915], [0.225, 5.644, 5.864], [2.143, 3.384, 6.129], [7.676, 8.526, 6.295], [5.615, 3.677, 7.91], [6.231, 4.824, 5.665], [2.024, 1.841, 5.625], [4.845, 6.552, 9.763], [8.159, 1.869, 11.39], [0.423, 7.21, 5.408], [0.58, 5.734, 7.458], [1.295, 9.807, 5.693], [1.266, 4.502, 5.3], [0.193, 8.676, 6.133], [4.782, 6.429, 11.378], [7.503, 5.038, 11.372], [7.582, 1.588, 9.874], [8.568, 6.216, 11.05], [8.059, 2.561, 12.91], [6.747, 2.614, 13.945], [4.774, 1.019, 10.948], [9.196, 6.848, 20.866], [3.673, 1.501, 15.301], [7.446, 9.601, 22.639], [5.699, 8.312, 22.259], [3.91, 5.502, 19.036], [2.2, 4.328, 20.676], [9.208, 5.31, 17.002], [3.95, 1.918, 22.698], [3.899, 8.221, 18.762], [1.021, 2.013, 15.162], [5.968, 7.858, 17.33], [9.202, 3.07, 22.264], [0.448, 0.484, 21.165], [5.704, 4.32, 20.679], [0.452, 1.918, 22.693], [7.388, 10.301, 14.734], [0.41, 5.459, 19.064], [4.011, 2.932, 18.73], [9.197, 8.313, 22.258], [7.374, 6.4, 17.036], [3.943, 9.602, 22.634], [7.447, 7.161, 22.686], [4.038, 0.22, 19.022], [0.671, 7.537, 15.638], [5.729, 2.882, 16.55], [5.726, 0.303, 17.029], [7.448, 5.729, 21.159], [0.47, 1.582, 17.238], [7.496, 10.25, 18.975], [2.126, 5.795, 17.216], [5.652, 9.444, 18.541], [0.389, 0.305, 19.02], [2.272, 9.428, 18.532], [3.945, 7.163, 22.685], [3.948, 4.358, 22.631], [2.218, 4.278, 18.559], [9.324, 9.523, 18.467], [0.443, 9.604, 22.63], [3.946, 5.732, 21.159], [0.28, 0.426, 13.991], [5.514, 5.315, 17.131], [7.452, 1.916, 22.7], [3.948, 0.484, 21.171], [0.45, 4.359, 22.627], [3.95, 6.793, 17.272], [5.702, 9.571, 20.681], [2.198, 6.851, 20.861], [5.702, 3.067, 22.266], [2.201, 1.599, 20.877], [7.054, 5.622, 15.155], [5.698, 6.845, 20.869], [7.423, 5.499, 18.932], [2.195, 9.574, 20.676], [9.2, 4.324, 20.676], [2.201, 3.07, 22.262], [5.701, 1.595, 20.884], [4.072, 1.485, 17.269], [9.535, 0.144, 16.765], [9.198, 1.599, 20.88], [7.449, 0.482, 21.172], [0.441, 3.0, 18.642], [0.58, 8.284, 18.55], [9.074, 2.633, 16.794], [2.197, 8.315, 22.255], [2.634, 8.428, 16.619], [5.741, 3.965, 18.618], [0.447, 5.734, 21.154], [7.452, 4.357, 22.634], [9.192, 9.574, 20.679], [9.099, 3.969, 18.541], [0.183, 6.684, 17.346], [0.448, 7.163, 22.681], [9.337, 9.642, 13.549], [2.217, 0.515, 17.305], [4.296, 6.338, 15.236], [8.213, 4.137, 12.497], [9.143, 1.856, 13.88], [2.358, 3.073, 16.86], [1.453, 9.638, 14.899], [5.298, 4.648, 14.809], [1.598, 8.527, 15.65], [8.01, 9.591, 13.701], [7.462, 1.503, 15.942], [8.791, 7.82, 17.503]]}, "structure_after_r2SCAN": {"cell_angstrom": [10.5, 10.5, 28.0], "elements": "O O Si O Si O O O O O Si Si O O O O O O O Si O O Si O O O O O Si O O O O Si O Si O Si O O Si O O O Si O O O Si O Si Si Si Si Si O O O O O O O O O Si Si Si Si O Si O Si O O O Hf O O O O O O O Hf Hf O O O O O Hf Hf O O O O O O Hf Hf O O Hf O Hf O O Hf Hf O Hf Hf O O Hf O Hf O O Hf O O O O O O Hf O Hf O O Hf O O O Hf O Hf Hf O O Hf Hf O O O O O O O O Pa B B Pa O", "tags": "111011001000011111000100110010101011101010011011010000000011000001111111212212121112222111212211112111111221122112221222212122221122111211222112111111111111", "positions_angstrom": [[1.834, 3.585, 12.05], [10.199, 4.706, 9.575], [2.272, 0.421, 9.489], [2.556, 7.418, 8.769], [2.312, 2.127, 11.61], [7.751, 2.701, 18.297], [2.048, 0.667, 7.942], [3.734, 3.728, 6.009], [1.504, 9.569, 9.921], [0.396, 8.59, 7.725], [4.088, 7.032, 8.419], [5.14, 9.681, 6.89], [4.251, 5.845, 7.332], [3.944, 2.168, 11.616], [5.37, 10.468, 12.04], [3.587, 3.767, 14.264], [0.099, 7.38, 9.872], [0.697, 5.812, 11.748], [7.866, 5.01, 7.62], [4.957, 4.532, 6.693], [5.914, 10.472, 8.092], [8.153, 0.062, 9.426], [1.022, 4.642, 8.582], [4.654, 8.32, 7.629], [6.072, 1.645, 10.154], [6.391, 8.859, 10.232], [7.579, 8.41, 7.92], [7.849, 2.363, 8.359], [2.884, 2.504, 14.982], [9.134, 9.117, 5.848], [1.756, 0.896, 12.454], [1.551, 3.405, 7.671], [7.137, 4.249, 9.997], [1.189, 8.236, 9.073], [7.33, 8.842, 12.739], [10.098, 6.036, 10.569], [4.957, 7.849, 12.098], [7.139, 3.821, 8.439], [3.422, 5.724, 11.85], [9.204, 5.132, 5.477], [2.053, 5.021, 11.353], [6.347, 9.361, 5.814], [3.873, 10.435, 6.217], [2.192, 4.899, 9.709], [6.041, 9.02, 11.814], [7.524, 7.031, 5.733], [6.063, 5.5, 11.96], [1.744, 1.805, 10.128], [2.306, 0.413, 6.359], [3.828, 0.228, 9.899], [7.704, 5.474, 6.071], [7.001, 9.549, 8.915], [0.225, 5.644, 5.864], [2.143, 3.384, 6.129], [7.676, 8.526, 6.295], [5.615, 3.677, 7.91], [6.231, 4.824, 5.665], [2.024, 1.841, 5.625], [4.858, 6.563, 9.768], [8.336, 1.864, 11.281], [0.423, 7.21, 5.408], [0.58, 5.734, 7.458], [1.295, 9.807, 5.693], [1.266, 4.502, 5.3], [0.193, 8.676, 6.133], [4.793, 6.422, 11.382], [7.53, 5.034, 11.337], [7.664, 1.549, 9.827], [8.557, 6.239, 11.018], [8.301, 2.527, 12.796], [7.039, 2.51, 13.874], [4.824, 1.002, 10.927], [9.56, 6.631, 20.551], [3.982, 1.339, 15.01], [7.81, 9.384, 22.325], [6.062, 8.095, 21.945], [4.291, 5.327, 18.72], [2.564, 4.111, 20.362], [9.561, 5.166, 16.7], [4.314, 1.701, 22.384], [4.246, 8.065, 18.442], [1.344, 1.894, 14.911], [6.33, 7.712, 17.043], [9.566, 2.852, 21.949], [0.811, 0.267, 20.851], [6.068, 4.103, 20.365], [0.816, 1.701, 22.378], [7.749, 10.289, 14.579], [0.758, 5.287, 18.738], [4.352, 2.761, 18.464], [9.56, 8.096, 21.944], [7.734, 6.26, 16.733], [4.307, 9.385, 22.319], [7.811, 6.944, 22.372], [4.387, 0.044, 18.71], [1.034, 7.308, 15.279], [6.007, 2.746, 16.302], [6.091, 0.19, 16.767], [7.812, 5.512, 20.845], [0.831, 1.438, 16.976], [7.857, 10.088, 18.665], [2.496, 5.629, 16.924], [6.003, 9.29, 18.241], [0.745, 0.116, 18.711], [2.616, 9.261, 18.218], [4.309, 6.946, 22.371], [4.312, 4.141, 22.317], [2.583, 4.111, 18.266], [9.679, 9.35, 18.153], [0.807, 9.386, 22.316], [4.31, 5.514, 20.845], [0.488, 0.317, 13.786], [5.851, 5.172, 16.805], [7.816, 1.699, 22.386], [4.312, 0.267, 20.857], [0.813, 4.142, 22.313], [4.294, 6.657, 16.955], [6.066, 9.354, 20.367], [2.562, 6.634, 20.547], [6.066, 2.849, 21.952], [2.564, 1.381, 20.563], [7.399, 5.523, 14.872], [6.061, 6.628, 20.555], [7.773, 5.296, 18.615], [2.559, 9.357, 20.361], [9.564, 4.106, 20.362], [2.565, 2.853, 21.947], [6.065, 1.378, 20.57], [4.401, 1.337, 16.977], [9.85, 0.039, 16.478], [9.562, 1.382, 20.565], [7.813, 0.264, 20.858], [0.82, 2.831, 18.388], [0.925, 8.114, 18.214], [9.524, 2.526, 16.517], [2.561, 8.098, 21.941], [2.95, 8.273, 16.296], [6.072, 3.805, 18.288], [0.811, 5.516, 20.84], [7.816, 4.14, 22.32], [9.556, 9.357, 20.365], [9.475, 3.812, 18.217], [0.554, 6.516, 17.015], [0.812, 6.946, 22.367], [9.539, 9.572, 13.197], [2.569, 0.355, 17.019], [4.636, 6.216, 14.933], [8.3, 4.119, 12.408], [9.443, 1.825, 13.688], [2.72, 2.9, 16.596], [1.648, 9.5, 14.662], [5.635, 4.525, 14.563], [1.896, 8.357, 15.34], [8.232, 9.561, 13.491], [7.803, 1.422, 15.852], [9.146, 7.675, 17.163]]}, "run_times": ["melt and quench of 2 cells with the learned potential PET-MAD, 64 runs (156 atoms): 2,902 to 4,770 s each on 4 vCPUs (AMD EPYC).", "r²SCAN relaxation, 127 runs (156 atoms): 248 to 3,036 s each on 16 vCPUs (AMD EPYC, Intel Xeon).", "HSE06 single point, 4 runs (156 atoms): 382 to 562 s each on 16 vCPUs (AMD EPYC)."]}